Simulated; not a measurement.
{"formula": "ZrS2", "space_group": "R-3m", "property": "phonon spectrum", "method": {"name": "harmonic phonons by finite displacements in r²SCAN+rVV10", "program": "The DFT code for the forces and phonopy 4.13 for the interpolation, with our own scripts for the force constants and sums", "known_error": "In our tests of r²SCAN on insulators without moments, the highest optical frequency at Γ, without any longitudinal shift, was typically 1.3% from the measured one (91 crystals) and the entropy at 298 K 1.2% (62), with nine in ten within about 6 and 4%, but one soft polar mode was 30% too low."}, "notes": ["The force constants are from frozen waves at 8 distinct wavevectors, on a superlattice that is at least 14 Å across.", "The LO–TO splitting is from Born charges and ε∞ found by perturbation theory with r²SCAN.", "The optical frequencies at Γ are without the shift of the longitudinal modes.", "The sums over the modes are given whether or not the crystal survives to each temperature, and leave out anharmonicity and thermal expansion.", "An instability between the calculated wavevectors could be missed, as could a weak one to a uniform strain.", "The Debye temperature is that of a Debye spectrum with the same mean frequency, and can lie far from the usual one, which rests on the sound waves.", "The dispersion's lines are in the reciprocal axes of the conventional cell, and run from Γ up to the wave that doubles the primitive cell. A point with * is interpolated, which is least sure for the lowest branches, and can make a real mode imaginary. At ζ = 0 the longitudinal modes have their shift for that direction.", "Wavevectors q are in the reciprocal axes of the conventional cell."], "caution": "The crystal's structure or ground state is in some doubt; see the notes after the results.", "structure": {"cell": {"a": 3.679, "c": 17.975}, "sites": [["Zr", "3a", 0, 0, 0], ["S", "6c", 0, 0, 0.2532]], "relaxed_in": "r²SCAN+rVV10", "starting_structure": "a calculated one from the Alexandria database"}, "values": {"has_imaginary_modes": false, "highest_frequency_cm-1": 352, "optical_frequencies_at_gamma_cm-1": [161, 161, 254, 254, 322, 325], "highest_longitudinal_frequency_at_gamma_cm-1": 349, "frequencies_at_zone_boundary_cm-1": {"q = (0, 0, 3/2)": [18, 18, 54, 165, 165, 253, 253, 315, 352], "q = (0, 1/2, 1)": [60, 106, 184, 203, 241, 262, 270, 328, 328], "q = (1/2, 0, 1/2)": [62, 106, 186, 200, 243, 262, 279, 321, 326]}, "dispersion_cm-1": {"(ζ, 0, 0)": {"ζ = 0": [0, 0, 0, 161, 254, 254, 322, 325, 344], "ζ = 3/8*": [61, 101, 175, 195, 246, 260, 280, 314, 341], "ζ = 3/4": [54, 82, 140, 189, 246, 255, 307, 310, 326], "ζ = 9/8*": [49, 50, 87, 171, 250, 254, 269, 313, 340], "ζ = 3/2": [60, 106, 184, 203, 241, 262, 270, 328, 328]}, "(ζ, ζ, 0)": {"ζ = 0": [0, 0, 0, 161, 254, 254, 322, 325, 344], "ζ = 1/6*": [49, 98, 152, 207, 244, 256, 297, 313, 335], "ζ = 1/4": [58, 140, 187, 231, 246, 249, 294, 312, 323], "ζ = 1/3*": [55, 181, 182, 239, 244, 244, 303, 304, 323], "ζ = 1/2": [60, 106, 184, 203, 241, 262, 270, 328, 328]}, "(0, 0, ζ)": {"ζ = 0": [0, 0, 0, 161, 161, 254, 254, 322, 349], "ζ = 3/8*": [6, 6, 21, 161, 161, 254, 254, 321, 349], "ζ = 3/4*": [12, 12, 38, 162, 162, 254, 254, 318, 351], "ζ = 9/8*": [17, 17, 50, 164, 164, 253, 253, 315, 352], "ζ = 3/2": [18, 18, 54, 165, 165, 253, 253, 315, 352]}}, "density_of_states": {"bin_width_cm-1": 20, "percent_of_modes": [0, 1, 9, 3, 3, 4, 3, 3, 4, 8, 4, 3, 22, 2, 7, 12, 10, 2]}, "mean_frequency_cm-1": 218, "mean_frequency_by_element_cm-1": {"Zr": 153, "S": 250}, "debye_temperature_of_the_mean_frequency_K": 417, "widest_gap_cm-1": 0, "zero_point_energy_meV_per_atom": 40.5, "vibrational_free_energy_meV_per_atom": {"50 K": 40, "100 K": 37, "200 K": 22, "298 K": -3, "600 K": -120, "1000 K": -335}, "vibrational_entropy_J_per_K_mol_atoms": {"50 K": 3.0, "100 K": 8.6, "200 K": 20.0, "298 K": 28.5, "600 K": 45.0, "1000 K": 57.5}, "isochoric_heat_capacity_J_per_K_mol_atoms": {"50 K": 4.9, "100 K": 12.2, "200 K": 20.0, "298 K": 22.5, "600 K": 24.3, "1000 K": 24.7}, "isochoric_specific_heat_at_298_K_J_per_g_K": 0.434, "mean_on_site_force_constant_N_per_m": {"Zr": 173, "S": 127}, "rms_displacement_along_one_axis_at_298_K_Å": {"Zr": 0.111, "S": 0.103}, "rms_displacement_along_one_axis_at_0_K_Å": {"Zr": 0.043, "S": 0.051}, "rms_displacement_by_axis_at_298_K_Å": {"Zr": {"c": 0.153, "perpendicular to c": 0.082}, "S": {"c": 0.115, "perpendicular to c": 0.096}}}, "measured": ["Measured on ZrS2 (P-3m1): heat capacity 68.8 J/(mol K) (298 K).", "Measured on ZrS2 (1T trigonal, P-3m1): highest zone-centre phonon 334 cm⁻¹ (300 K, micro-Raman spectroscopy).", "Measured on ZrS2 (1T trigonal (phase I), P-3m1): highest zone-centre phonon 332.7 cm⁻¹ (powder, Raman scattering).", "Measured on ZrS2 (P-3m1): highest zone-centre phonon 335 cm⁻¹ (Raman at room temperature).", "Measured on ZrS2 (P-3m1): standard entropy 18.7 cal/(mol K) (298 K)."], "ground_state": {"method": "r²SCAN+rVV10", "program": "dft", "energy_above_hull_meV_per_atom": 8, "magnetic_order": "none"}, "notes_on_the_results": {"notes": ["The zone's boundary is listed only where a wave doubles the cell. The softest mode there has 61% of its kinetic energy on Zr and 39% on S, and moves the atoms mostly perpendicular to c.", "The spectrum has no gap wider than 6 cm⁻¹.", "The remaining notes are on the crystal's structure and ground state.", "The crystal lies 8 meV per atom above another structure of this formula, in space group P-3m1.", "At its size, the gap in r²SCAN+rVV10 is typically 20 to 40% too narrow, by our tests, and can be under half the real one."]}, "run_times": {"this_property": ["r²SCAN+rVV10 single point, 5 runs (3 atoms, 512 k-points): 6 to 12 s each on 4 vCPUs (AMD EPYC), summing to 51 s.", "r²SCAN+rVV10 single point, 23 runs: from 6 s (6 atoms, 256 k-points) to 13 s (12 atoms, 128 k-points) on 16 vCPUs, summing to 3.8 min.", "r²SCAN DFPT permittivity and Born charges with their ground state (3 atoms, 242 k-points, further k-points of its own for the field's response): 14 s on 4 vCPUs (AMD EPYC).", "phonopy, phonon spectrum and thermal properties from given force constants (3 atoms): 1 s on 4 vCPUs (AMD EPYC).", "phonopy, phonon density of states from given force constants (3 atoms): 1 s on 4 vCPUs (AMD EPYC).", "phonopy, phonon dispersion from given force constants (3 atoms): 1 s on 4 vCPUs (AMD EPYC).", "Together these used 65 vCPU-minutes."]}}